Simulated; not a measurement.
{"formula": "Ba6SrCa5", "space_group": "Cmmm", "property": "Bader charges", "method": {"name": "r²SCAN, with Bader's analysis of the density", "program": "our DFT code", "known_error": "In our tests on over 100 crystals, our DFT code's and VASP's mean charges of an element differed by 0.01 e in the median, and by about 0.3 e at most, in perchlorates, where our DFT code's match a calculation with all the electrons."}, "notes": ["Sites are numbered by element in the order of the structure's list, and are given only where an element's atoms differ by 0.05 e or more.", "A Bader charge is not an oxidation state: in a salt it's usually smaller, and in an alloy it also counts how the atoms share the space.", "Our own script averages the atoms' charges, and gives any maximum of the density on a bond between two like atoms of a non-metal or metalloid to those atoms."], "caution": "Some of these results are doubtful; see the notes after them.", "values": {"mean_charges_e": null}, "structure": {"cell": {"a": 6.794, "b": 20.438, "c": 9.656}, "sites": [["Ba", "4k", 0, 0, 0.2549], ["Ba", "8n", 0, 0.3306, 0.2526], ["Sr", "2b", 0.5, 0, 0], ["Ca", "2c", 0.5, 0, 0.5], ["Ca", "4i", 0, 0.1648, 0], ["Ca", "4j", 0, 0.1651, 0.5]], "relaxed_in": "r²SCAN", "starting_structure": "a calculated one from the Alexandria database"}, "ground_state": {"method": "r²SCAN", "program": "our DFT code", "energy_above_hull_meV_per_atom": 22, "magnetic_order": "ferromagnetic", "kind_of_order_is_decided_in_this_method": false}, "notes_on_the_results": {"notes": ["A run for this analysis departs from the ground state's: the energy differs by over 25 meV per atom and a moment differs by 0.42 μB. So one of the two isn't converged, or they are in different states. For that reason its figures, which follow, don't count as the crystal's values.", "Bader charges, in e, as each element's mean: Ba +0.63, Sr +0.09 and Ca −0.77.", "Where an element's atoms differ, their charges by site are: Ca1 −0.79, Ca2 −0.84 and Ca3 −0.70.", "The atoms' regions have mean volumes, in Å³, of: Ba 46.5, Sr 53.8 and Ca 67.5.", "The remaining notes are on the crystal's structure and ground state.", "The magnetic order is undecided, since a rougher run with opposed spins, which are slight within the atomic spheres, ended near or below parallel spins and wasn't followed up. DFT often gives a metal weak moments that the real one lacks, so this one's may not be real."]}, "run_times": {"this_property": ["Our DFT code, r²SCAN single point with Bader charges (12 atoms, 144 k-points, spin-polarised): 5.1 min on 16 vCPUs (AMD EPYC)."]}}